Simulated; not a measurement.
{"title": "Sb (adatom) + Si (top layer) → Sb (top layer) + Si (adatom), on Si₀.₅Ge₀.₅(001)-2×1, strained to the lattice of Si (−2.0%), with its path", "sort": "an adatom's exchange into the top layer", "process": "epitaxy on Si₀.₅Ge₀.₅ from the vapour, or its doping, pretreatment or contamination", "equation": "Sb (adatom) + Si (top layer) → Sb (top layer) + Si (adatom)", "surface": "Si₀.₅Ge₀.₅(001)-2×1, strained to the lattice of Si (−2.0%): rows of dimers, eight to a cell. It is clean. Before the step it holds one adatom, in the lowest place that was found outside the top layer. The displaced atom ends wherever the lowest path that was found leaves it, which needn't be its own lowest place.", "series": [{"series": "an adatom's exchange into the top layer, as the crystal changes (dopant: Sb; face: (001)-2×1; cover: none; strain: that of growth on Si)", "what_changes": "the crystal", "here": "Si₀.₅Ge₀.₅"}, {"series": "an adatom's exchange into the top layer, as the dopant changes (crystal: Si₀.₅Ge₀.₅; face: (001)-2×1; cover: none; strain: that of growth on Si)", "what_changes": "the dopant", "here": "Sb"}], "method": {"slab": "The slab has 7 atomic layers, and was built, before its strain, at the weighted mean of the r²SCAN+rVV10 lattice constants of Si and Ge. Its atoms are in one fixed random arrangement, apart from the site's, and other arrangements would give other values. Its lowest two layers are held, as is the underside's ending of H. The top's reconstruction and cover were chosen, and weren't tested against others. For this record DFT relaxed all but the 64 held atoms of the slab's 145 (Ge₅₅Si₅₇SbH₃₂), in a periodic cell of 15.37 by 15.37 Å at 90° (2.36 nm²) that is 25 Å high.", "dft": "Plane-wave PAW DFT in our DFT code, with a cutoff of 510 eV (around which the plane waves fade out), the single k-point (0.25, 0.25), Gaussian smearing of 0.02 eV and a dipole correction. Structures were converged on r²SCAN+rVV10's own forces, to 0.03 eV/Å unless a doubt says otherwise, by our optimiser, in which a learned potential only chooses the next point. Each energy is then a single point with a search for lower electronic states, magnetic ones included. The values in HSE06-D3(BJ), rev-vdW-DF2 and RPBE are such single points on r²SCAN+rVV10's structures, and not those methods' own minima or saddles. RPBE has no dispersion term, so can put a state that dispersion binds, as it does a large adsorbed molecule, far too high.", "search": "Paths were searched with the potential PET-MAD (PET-MAD-S 1.6, learned from r²SCAN without spin), with D3(BJ) added. It relaxed 48 chains of images to 8 given ends, and found 43 paths, repeats included. 7 of the lowest paths were then tried in DFT. The record gives one that runs downhill from the gas if there is one, and otherwise the lowest, preferring those without side reactions. Each saddle has a negative curvature in DFT, and was followed down on both sides. A lower path, or another reaction altogether, may exist.", "zero_point_terms": "They are harmonic, from the vibrations of 6 atoms at and around the reacting bonds, with all the others held. Each is for r²SCAN+rVV10's own states, and needn't suit a method whose value is between others. ", "warnings": "The optimiser's points go through the program's interface for dynamics, which can warn of a trajectory's energy whenever the search jumps to an unrelated structure. A real change of electronic state at a given structure shows against its single point, and is then listed as a doubt."}, "known_errors": ["This sort of step hasn't been checked against measurements. Where 17 of our saddles' energies from the gas were set against experiments, mostly for small molecules on silicon and metals, r²SCAN+rVV10 was off by 0.38 eV on average (70% of their mean size), and too low in 16. On the same structures the error was 0.30 eV (55%) in rev-vdW-DF2, 0.28 eV (51%) in RPBE.", "In 94 random steps of this kind, a second search with two to four times the tries found a path more than 0.1 eV lower, or one with no barrier, in 6, where barriers averaged 1.0 eV. Six slower ones hadn't ended, and neither search can find a mechanism that wasn't among its routes.", "On our structures, mostly of non-metals, VASP's single points repeated 133 of r²SCAN+rVV10's barriers to 0.008 eV on average (1% of their mean size), and 159 reaction energies to 0.012 eV (1%). A finer k-mesh moved such values by under 0.01 eV on average (under 1%), and by 0.17 eV at most.", "Energies are electronic ones, extrapolated to no smearing, with no zero-point, thermal or entropy terms and no spin–orbit coupling. They hold for this slab and coverage, and the slab's size wasn't varied for this case."], "doubts": ["Some of these results are doubtful; see the notes after them."], "reacting_bonds": {"site_and_mechanism": "the Sb adatom takes a top Si atom's place, and pushes it out onto the surface"}, "outcome": "5 saddles were found on the path.", "values": [{"quantity": "barrier", "definition": "The energy of saddle 2 less that of the surface before the step. It's the path's largest rise from a minimum to a later saddle. In HSE06-D3(BJ), another of the path's saddles or minima gives a larger value, which is the one given.", "eV": {"r²SCAN+rVV10": 1.32, "HSE06-D3(BJ)": 1.26, "rev-vdW-DF2": 1.03, "RPBE": 1.08}, "agreement": "The slab's 3 methods with dispersion span 0.29 eV, or 22% of r²SCAN+rVV10's value.", "zero_point_term_to_add_eV": {"r²SCAN+rVV10": -0.03}}, {"quantity": "reverse barrier", "definition": "The energy of saddle 2 less that of the path's end. It's the largest such rise on the way back from the path's end. In HSE06-D3(BJ), another of the path's saddles or minima gives a larger value, which is the one given.", "eV": {"r²SCAN+rVV10": 1.18, "HSE06-D3(BJ)": 1.13, "rev-vdW-DF2": 0.91, "RPBE": 0.93}, "agreement": "The slab's 3 methods with dispersion span 0.27 eV, or 23% of r²SCAN+rVV10's value.", "zero_point_term_to_add_eV": {"r²SCAN+rVV10": -0.02}}, {"quantity": "reaction energy", "definition": "The energy of the path's end less that of the surface before the step. It's negative where the step releases energy. The product is the minimum in which this path ends, and may not be the lowest.", "eV": {"r²SCAN+rVV10": 0.14, "HSE06-D3(BJ)": 0.14, "rev-vdW-DF2": 0.12, "RPBE": 0.15}, "agreement": "The slab's 3 methods with dispersion agree on the sign, and span 0.02 eV, or 14% of r²SCAN+rVV10's value. RPBE, without dispersion, has the same sign as r²SCAN+rVV10.", "zero_point_term_to_add_eV": {"r²SCAN+rVV10": -0.01}}, {"quantity": "reaction energy to the lowest product found", "definition": "The same equation's energy, to the lowest product of a separate search over sites and conformers, which a learned potential proposed and DFT relaxed. No path to that product was calculated. This case's series take this value. In it Si12 is bonded to Si15, Si11 and Si27; Sb145 is bonded to Ge24, Ge28 and Si11.", "eV": {"r²SCAN+rVV10": -0.31, "HSE06-D3(BJ)": -0.28, "rev-vdW-DF2": -0.33, "RPBE": -0.32}, "agreement": "The slab's 3 methods with dispersion agree on the sign, and span 0.05 eV, or 16% of r²SCAN+rVV10's value. RPBE, without dispersion, has the same sign as r²SCAN+rVV10."}], "rate_constants": {"about": "log₁₀ of rates in s⁻¹ over one saddle at one site, by harmonic transition-state theory. Each takes its method's energies, and r²SCAN+rVV10's quantum vibrations of the atoms that the zero-point terms cover, with those under 50 cm⁻¹ raised to that. The spread is that of the methods with dispersion. It isn't the whole error, since tunnelling, other paths, anharmonic motion and the other atoms' entropy are left out. None is given where a barrier is too low for the theory, or from a molecule that the method binds by under 3kT. They haven't been checked against measurements, and aren't rates of growth or etching.", "tables": [{"of": "From the surface before the step over saddle 2.", "rates": [{"celsius": 400, "log10_per_second": {"r²SCAN+rVV10": 3.5, "HSE06-D3(BJ)": 4.0, "rev-vdW-DF2": 5.7, "RPBE": 5.3}, "spread_in_decades": 2.2}, {"celsius": 600, "log10_per_second": {"r²SCAN+rVV10": 5.8, "HSE06-D3(BJ)": 6.2, "rev-vdW-DF2": 7.5, "RPBE": 7.2}, "spread_in_decades": 1.7}, {"celsius": 800, "log10_per_second": {"r²SCAN+rVV10": 7.2, "HSE06-D3(BJ)": 7.5, "rev-vdW-DF2": 8.6, "RPBE": 8.3}, "spread_in_decades": 1.4}, {"celsius": 1000, "log10_per_second": {"r²SCAN+rVV10": 8.2, "HSE06-D3(BJ)": 8.4, "rev-vdW-DF2": 9.3, "RPBE": 9.1}, "spread_in_decades": 1.1}]}, {"of": "Backwards from the path's end over saddle 2. ", "rates": [{"celsius": 400, "log10_per_second": {"r²SCAN+rVV10": 4.7, "HSE06-D3(BJ)": 5.1, "rev-vdW-DF2": 6.7, "RPBE": 6.5}, "spread_in_decades": 2.0}, {"celsius": 600, "log10_per_second": {"r²SCAN+rVV10": 6.7, "HSE06-D3(BJ)": 7.0, "rev-vdW-DF2": 8.2, "RPBE": 8.1}, "spread_in_decades": 1.5}, {"celsius": 800, "log10_per_second": {"r²SCAN+rVV10": 7.9, "HSE06-D3(BJ)": 8.2, "rev-vdW-DF2": 9.2, "RPBE": 9.1}, "spread_in_decades": 1.3}, {"celsius": 1000, "log10_per_second": {"r²SCAN+rVV10": 8.8, "HSE06-D3(BJ)": 9.0, "rev-vdW-DF2": 9.9, "RPBE": 9.8}, "spread_in_decades": 1.1}]}]}, "notes": ["Where two minima follow each other on the path, the saddle between them wasn't located. They can differ in conformation or in bonding.", "Some of this surface's bare mixed dimers have Si up, as a row's tilts were started alternating. ", "HSE06-D3(BJ)'s values are less sure, since the program warned of the surface before the step, saddle 1, saddle 2, saddle 3, saddle 4, saddle 5 and the path's end (dispersion reference change)."], "states": {"about": "All of these are r²SCAN+rVV10's, unless a key names another method. An atom's number is its place in the cell, and a bonded neighbour is any atom within about 1.3 times the sum of the covalent radii, which at a saddle can be a mere contact. Energies count from the surface before the step, with any arriving gas far away. An imaginary wavenumber is from DFT's curvature along a direction that the optimiser's model gave, so its size is a lower limit. Bader's charges are left out where their basins were doubtful, and on a slab with covalent bonds between like atoms, where their signs can mislead. Löwdin's are on another scale, and are too positive by the electrons that their orbitals miss, as their mean shows. Atoms' moments are Hirshfeld's. A slab's gap and edges are those of the whole thin slab at its k-points, surface states and underside included, so they aren't the material's own. Those points omit Γ, so they can overstate even the slab's gap, and serve only to compare states. The dipole is the whole cell's, and is positive where its positive end is on top.", "in_order": [{"state": "the surface before the step", "is": "a minimum", "energy_eV": 0.0, "bonded_neighbours_Å": {"Si12": "Si11 2.35, Ge28 2.41, Ge24 2.44, Sb145 2.61", "Sb145": "Si12 2.61, Si8 2.61, Ge24 2.70"}, "loewdin_charges_e": {"Si12": 0.1, "Sb145": 0.18, "mean of all atoms": 0.04}, "moments_muB": {"cell": 1.0, "Si11": 0.56}, "gap_eV": {"r²SCAN+rVV10": 0.68, "HSE06-D3(BJ)": 1.02}, "band_edges_from_the_vacuum_eV": {"r²SCAN+rVV10": {"highest_filled": -5.09, "lowest_empty": -4.41}, "HSE06-D3(BJ)": {"highest_filled": -5.21, "lowest_empty": -4.18}}, "dipole_e_Å": -0.15}, {"state": "the path's start", "is": "a minimum", "energy_eV": 0.0}, {"state": "saddle 1", "is": "a saddle", "energy_eV": 0.21, "imaginary_wavenumber_per_cm": 192, "bonded_neighbours_Å": {"Si12": "Si11 2.37, Ge28 2.41, Ge24 2.46, Sb145 2.61", "Sb145": "Si8 2.61, Si12 2.61, Ge24 2.69"}, "loewdin_charges_e": {"Si12": 0.14, "Sb145": 0.18, "mean of all atoms": 0.04}, "moments_muB": {"cell": 1.0, "Ge7": 0.28, "Si11": 0.21}, "gap_eV": {"r²SCAN+rVV10": 0.25, "HSE06-D3(BJ)": 0.43}, "dipole_e_Å": -0.19}, {"state": "intermediate 1", "is": "a minimum", "energy_eV": 0.12}, {"state": "saddle 2", "is": "a saddle", "energy_eV": 1.32, "imaginary_wavenumber_per_cm": 69, "bonded_neighbours_Å": {"Si12": "Si11 2.28, Sb145 2.43, Ge28 2.55, Ge24 2.78", "Sb145": "Si12 2.43, Ge24 2.72, Ge28 3.15"}, "loewdin_charges_e": {"Si12": 0.23, "Sb145": 0.27, "mean of all atoms": 0.04}, "moments_muB": {"cell": 1.0, "Si8": 0.47, "Sb145": 0.12}, "gap_eV": {"r²SCAN+rVV10": 0.38, "HSE06-D3(BJ)": 0.58}, "dipole_e_Å": -0.22, "other_bonds_since_the_reactants": "Ge28–Sb145 formed, and Si8–Sb145 parted"}, {"state": "intermediate 2", "is": "a minimum", "energy_eV": 1.27, "other_bonds_since_the_reactants": "Ge28–Sb145 formed, and Si8–Sb145 parted"}, {"state": "intermediate 3", "is": "a minimum", "energy_eV": 0.96, "other_bonds_since_the_reactants": "Si12–Ge23, Si12–Si27 and Ge28–Sb145 formed, and Si8–Sb145, Si12–Ge24 and Si12–Ge28 parted"}, {"state": "saddle 3", "is": "a saddle", "energy_eV": 1.17, "imaginary_wavenumber_per_cm": 115, "bonded_neighbours_Å": {"Si12": "Si11 2.22, Ge23 2.49, Sb145 2.58", "Sb145": "Si12 2.58, Ge24 2.63, Ge28 2.70"}, "loewdin_charges_e": {"Si12": 0.23, "Sb145": 0.18, "mean of all atoms": 0.04}, "moments_muB": {"cell": 1.0, "Si8": 0.57}, "gap_eV": {"r²SCAN+rVV10": 0.57, "HSE06-D3(BJ)": 0.86}, "dipole_e_Å": -0.23, "other_bonds_since_the_reactants": "Si12–Ge23 and Ge28–Sb145 formed, and Si8–Sb145, Si12–Ge24 and Si12–Ge28 parted"}, {"state": "intermediate 4", "is": "a minimum", "energy_eV": 0.99, "other_bonds_since_the_reactants": "Ge7–Si12, Si12–Ge23 and Ge28–Sb145 formed, and Si8–Sb145, Si12–Ge24 and Si12–Ge28 parted"}, {"state": "saddle 4", "is": "a saddle", "energy_eV": 1.2, "imaginary_wavenumber_per_cm": 218, "bonded_neighbours_Å": {"Si12": "Si11 2.32, Ge7 2.54, Ge23 2.58, Sb145 2.67", "Sb145": "Ge24 2.60, Ge28 2.71, Si12 2.67"}, "loewdin_charges_e": {"Si12": 0.15, "Sb145": 0.15, "mean of all atoms": 0.04}, "moments_muB": {"cell": 1.0, "Si8": 0.23, "Ge23": 0.12}, "gap_eV": {"r²SCAN+rVV10": 0.19, "HSE06-D3(BJ)": 0.4}, "dipole_e_Å": -0.25, "other_bonds_since_the_reactants": "Ge7–Si12, Si12–Ge23 and Ge28–Sb145 formed, and Si8–Sb145, Si12–Ge24 and Si12–Ge28 parted"}, {"state": "intermediate 5", "is": "a minimum", "energy_eV": 1.05, "other_bonds_since_the_reactants": "Ge7–Si12, Si12–Ge23 and Ge28–Sb145 formed, and Si8–Sb145, Si12–Ge24 and Si12–Ge28 parted"}, {"state": "saddle 5", "is": "a saddle", "energy_eV": 1.09, "imaginary_wavenumber_per_cm": 88, "bonded_neighbours_Å": {"Si12": "Si11 2.28, Sb145 2.66, Ge7 2.93", "Sb145": "Ge24 2.63, Ge28 2.68, Si12 2.66"}, "loewdin_charges_e": {"Si12": 0.07, "Sb145": 0.2, "mean of all atoms": 0.04}, "moments_muB": {"cell": 1.0, "Si11": 0.29, "Sb145": 0.14, "Si12": 0.12}, "gap_eV": {"r²SCAN+rVV10": 0.38, "HSE06-D3(BJ)": 0.65}, "dipole_e_Å": -0.23, "other_bonds_since_the_reactants": "Ge7–Si12 and Ge28–Sb145 formed, and Si8–Sb145, Si12–Ge24 and Si12–Ge28 parted"}, {"state": "the path's end", "is": "a minimum", "energy_eV": 0.14, "bonded_neighbours_Å": {"Si12": "Si11 2.37, Ge7 2.44, Ge23 2.52", "Sb145": "Si11 2.63, Ge24 2.64, Ge28 2.64"}, "loewdin_charges_e": {"Si12": 0.12, "Sb145": 0.16, "mean of all atoms": 0.04}, "moments_muB": {"cell": 1.0, "Si12": 0.43}, "gap_eV": {"r²SCAN+rVV10": 0.56, "HSE06-D3(BJ)": 0.85}, "dipole_e_Å": -0.25, "other_bonds_since_the_reactants": "Ge7–Si12, Si11–Sb145, Si12–Ge23 and Ge28–Sb145 formed, and Si8–Sb145, Si12–Ge24, Si12–Ge28 and Si12–Sb145 parted"}]}, "structures": {"about": "Positions in Å of the reacting groups and the atoms that hold them, with the vacuum along +z. The slab is periodic in its plane, so two bonded atoms may be printed a cell apart. The minima and saddles are r²SCAN+rVV10's.", "the path's start": "Ge7 8.15 3.78 15.83; Si8 10.54 4.00 15.25; Si11 8.40 7.69 15.20; Si12 10.76 7.64 15.18; Ge23 7.71 5.63 14.23; Ge24 11.48 5.76 13.80; Ge28 11.48 9.68 14.12; Sb145 12.06 5.76 16.44", "saddle 1": "Ge7 8.21 3.80 15.58; Si8 10.62 3.99 15.24; Si11 8.29 7.74 15.48; Si12 10.64 7.62 15.17; Ge23 7.71 5.79 14.23; Ge24 11.51 5.76 13.81; Ge28 11.46 9.64 14.13; Sb145 12.04 5.82 16.44", "saddle 2": "Ge7 8.22 3.85 15.86; Si8 10.64 3.83 15.28; Si11 7.91 7.81 15.60; Si12 10.16 7.81 15.24; Ge23 7.80 5.74 14.24; Ge24 11.52 5.68 14.08; Ge28 11.43 9.70 14.08; Sb145 12.43 7.39 15.98", "saddle 3": "Ge7 8.37 3.97 15.90; Si8 10.79 3.81 15.29; Si11 6.84 7.79 15.44; Si12 8.92 7.12 15.77; Ge23 7.82 5.68 14.06; Ge24 11.54 5.64 14.01; Ge28 11.41 9.66 14.07; Sb145 11.46 7.58 15.78", "saddle 4": "Ge7 8.82 4.09 15.33; Si8 11.18 3.76 15.47; Si11 7.06 7.69 15.52; Si12 8.92 6.47 16.19; Ge23 7.83 5.96 13.90; Ge24 11.59 5.65 14.07; Ge28 11.38 9.56 14.13; Sb145 11.37 7.49 15.88", "saddle 5": "Ge7 8.82 3.99 15.13; Si8 11.19 3.77 15.66; Si11 7.97 7.80 15.35; Si12 9.23 6.45 16.68; Ge23 7.77 5.88 14.00; Ge24 11.55 5.60 14.13; Ge28 11.41 9.64 14.09; Sb145 11.47 7.60 15.82", "the path's end": "Ge7 8.67 3.94 15.32; Si8 11.13 3.84 15.71; Si11 8.52 7.62 15.26; Si12 7.44 5.79 16.30; Ge23 7.82 5.79 13.81; Ge24 11.52 5.64 14.17; Ge28 11.45 9.71 14.03; Sb145 11.11 7.72 15.74"}, "notes_on_the_results": {"doubts": ["The program warned of the lowest product in HSE06-D3(BJ) (dispersion reference change)."]}, "run_times": ["relaxations with the learned potential PET-MAD and D3(BJ), 5 runs (145 atoms): 124 to 607 s each on 8 vCPUs (AMD EPYC).", "r²SCAN+rVV10 relaxation in our DFT code, with the learned potential PET-MAD choosing the steps, 11 runs (145 atoms): 292 to 936 s each on 16 vCPUs (AMD EPYC, Intel Xeon).", "r²SCAN+rVV10 single point in our DFT code, with a search for lower electronic states, 23 runs (145 atoms): 181 to 1,034 s each on 16 vCPUs (AMD EPYC, AMD EPYC 9755, Intel Xeon, Intel Xeon 6975P-C, Intel Xeon Platinum 8124M).", "search for the step's paths with the learned potential PET-MAD and D3(BJ), 2 runs (145 atoms): 5,231 to 9,587 s each on 16 vCPUs (AMD EPYC).", "r²SCAN+rVV10 search for saddles and their ends in our DFT code, with the learned potential PET-MAD choosing the steps, 2 runs (145 atoms): 38,678 to 48,115 s each on 16 vCPUs (AMD EPYC).", "search for the lowest product with the learned potential PET-MAD and D3(BJ) (145 atoms): 171 s on 16 vCPUs (AMD EPYC).", "rev-vdW-DF2 single point in our DFT code, with a search for lower electronic states, 3 runs (145 atoms): 142 to 297 s each on 16 vCPUs (AMD EPYC, AMD EPYC 9755, Intel Xeon).", "RPBE single point in our DFT code, with a search for lower electronic states, 3 runs (145 atoms): 117 to 493 s each on 16 vCPUs (AMD EPYC, Intel Xeon, Intel Xeon 6975P-C).", "HSE06-D3(BJ) single point in our DFT code, with a search for lower electronic states, 3 runs (145 atoms): 27 to 34 s each on one H100.", "r²SCAN+rVV10 force constants by finite differences in our DFT code, 8 runs (145 atoms): 1,245 to 3,919 s each on 16 vCPUs (AMD EPYC, Intel Xeon, Intel Xeon 6975P-C, Intel Xeon Platinum 8488C).", "rev-vdW-DF2 single points on 6 structures in our DFT code, with a search for lower electronic states (145 atoms): 1,459 s on 16 vCPUs (AMD EPYC).", "RPBE single points on 6 structures in our DFT code, with a search for lower electronic states (145 atoms): 1,088 s on 16 vCPUs (AMD EPYC).", "HSE06-D3(BJ) single points on 6 structures in our DFT code, with a search for lower electronic states (145 atoms): 280 s on one H100."]}